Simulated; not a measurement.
{"formula": "LaCoBN", "space_group": "P4/nmm", "property": "orbital make-up of the electronic states", "method": {"name": "r²SCAN, with Löwdin's projections of the states", "program": "our DFT code", "known_error": "In our tests on 61 crystals, our DFT code and VASP agreed within 0.05 eV on a centre and 1 point on a share nine times in ten, but another choice of orbitals often changes a share by 10 to 60% of itself, and typically moves a centre by 0.1 eV, or by 0.3 for an early metal's d and 0.7 for a metal's p."}, "notes": ["Our DFT code projects the states on free atoms' orbitals, made orthogonal by Löwdin's method, and our own script averages over energy, so counts and shares are approximate.", "A shell's centre is the mean energy of the middle 80% of its filled states, over all its element's atoms, and its marks are the means around their 10% and 90% points. Its count includes its share of the bonds, so a formally empty shell has one too.", "What a shell has below the lowest energy that is counted, as in the 2s bands of N, O and F, is left out, so its count can be short.", "Energies are from the Fermi level, and states are counted down to −12 eV. A shell may have gaps between its marks, so its centre is a mean and needn't be a level. Weight in a distant band can pull a mark far out, and the centre too.", "Densities of states are of both spins, and are converged to about 5%, except beside narrow peaks and in dips. Those at the Fermi level are averaged over about 0.1 eV, so beside a steep edge they take in its tail.", "The rest of the states lies in shells that aren't named, such as most elements' outer s, or in no orbital, as between the atoms. Most metals' empty p shells aren't projected on, so their neighbours' counts and shares take in part of that weight.", "The d shell of La is wide enough to take in part of the neighbours' states, so its weight in the filled states and at the Fermi level can be too high.", "The f shell of La is empty in the free atom, so its count is mixed in from other states, and its weight in the filled states and at the Fermi level depends much on the projection.", "The remaining notes are on the crystal's structure and ground state.", "r²SCAN puts the magnetic metals Cr, Fe and Co too low in energy beside many of their compounds, so this crystal's energy above the hull may be too high."], "structure": {"origin_choice": 2, "cell": {"a": 3.722, "c": 7.367}, "sites": [["La", "2c", 0.25, 0.25, 0.3173], ["Co", "2a", 0.75, 0.25, 0], ["B", "2c", 0.25, 0.25, 0.8673], ["N", "2c", 0.25, 0.25, 0.6654]], "relaxed_in": "r²SCAN", "starting_structure": "a calculated one, made by putting other elements into a structure from the Materials Project or the Crystallography Open Database and relaxing it with the learned potential PET-OMat"}, "values": {"filled_shells": {"La 5d": {"electrons_per_atom": 1.7, "centre_eV": -3.13, "lower_mark_eV": -6.5, "upper_mark_eV": -0.8}, "La 4f": {"electrons_per_atom": 0.2, "centre_eV": -2.24, "lower_mark_eV": -5.4, "upper_mark_eV": -0.7}, "Co 3d": {"electrons_per_atom": 7.9, "centre_eV": -1.44, "lower_mark_eV": -3.6, "upper_mark_eV": -0.5}, "B 2p": {"electrons_per_atom": 2.2, "centre_eV": -3.86, "lower_mark_eV": -5.7, "upper_mark_eV": -1.2}, "N 2p": {"electrons_per_atom": 3.9, "centre_eV": -3.55, "lower_mark_eV": -6.0, "upper_mark_eV": -1.3}}, "states_at_the_fermi_level_per_eV_per_atom": 0.19, "mean_states_per_eV_per_atom_in_ranges_from_the_fermi_level": {"−1.5 to 0 eV": 1.03, "−0.3 to 0 eV": 0.29, "0 to 0.3 eV": 0.15, "0 to 1.5 eV": 0.31}, "shares_at_the_fermi_level_percent": {"Co 3d": 39, "La 5d": 25, "B 2p": 20, "N 2p": 6, "La 4f": 4, "the rest": 6}, "states_at_the_fermi_level_per_eV_per_atom_of_its_element": {"La 5d": 0.19, "La 4f": 0.029, "Co 3d": 0.3, "B 2p": 0.15, "N 2p": 0.048}}, "ground_state": {"method": "r²SCAN", "program": "our DFT code", "energy_above_hull_meV_per_atom": 21, "magnetic_order": "none"}, "notes_on_the_results": {"notes": ["Within 1.5 eV of the Fermi level the density of states, per eV and atom and averaged over about 0.1 eV, is highest (1.83) at −0.95 eV. It stays above half of that from −1.23 to −0.63 eV. Within 1.5 eV of the Fermi level it is lowest (0.13) at +0.35 eV."]}, "run_times": {"this_property": ["Our DFT code, r²SCAN single point with density of states (8 atoms, 500 k-points, 2,916-point k-mesh for the density of states): 12 s on 16 vCPUs (AMD EPYC)."]}}